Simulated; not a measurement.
{"formula": "Bi2CuF12", "space_group": "P-1", "property": "magnetic ordering temperature, exchange couplings and magnons", "method": {"name": "r²SCAN+U+rVV10 (U = 3 eV on Cu) fit to collinear orders' energies, with a classical Monte Carlo", "program": "The DFT code and UppASD 6.0.2", "known_error": "Our tests had too few crystals with such spins to give its error."}, "notes": ["The couplings are from the energies of collinear orders, with the relaxed crystal held. 14 runs were made, in cells of up to 30 atoms. The k-meshes have 24 to 36 points.", "The Curie–Weiss temperature is much rougher than an ordering temperature, and can have the wrong sign where couplings compete.", "With the same couplings, quantum spins S would have mean-field and Curie–Weiss temperatures (S + 1)/S times as large as these classical ones.", "With a U the couplings and magnons may still be too strong. Classical spins order too low, which can hide that in the temperature.", "The values leave out spin–orbit coupling.", "The remaining notes are on the crystal's structure and ground state.", "In our tests on five chlorides and bromides, the gap in r²SCAN with a U was up to 1.5 eV too narrow. We have tested no fluoride, whose gap may be several eV too narrow.", "r²SCAN+U+rVV10 can choose the wrong magnetic order, or give one to a crystal that really has none.", "Where Cu is beyond divalent, the gap and the moments can be false: r²SCAN with a U gave both to LaCuO₃, whose films are paramagnetic metals (Wang et al., arXiv:2504.07369, 2025)."], "caution": "Some of these results are doubtful; see the notes after them.", "structure": {"cell": {"a": 4.961, "b": 5.4, "c": 8.631, "alpha": 74.76, "beta": 89.17, "gamma": 63.81}, "sites": [["Bi", "2i", 0.22, 0.5183, 0.7249], ["Cu", "1a", 0, 0, 0], ["F", "2i", 0.1911, 0.243, 0.9422], ["F", "2i", 0.1843, 0.2489, 0.6201], ["F", "2i", 0.2182, 0.2468, 0.2815], ["F", "2i", 0.266, 0.7427, 0.875], ["F", "2i", 0.3024, 0.7584, 0.5354], ["F", "2i", 0.3323, 0.735, 0.2042]], "relaxed_in": "r²SCAN+U+rVV10 (U = 3 eV on Cu)", "starting_structure": "a guess, made by putting other elements into another crystal's structure, and relaxing or resizing it with learned potentials"}, "values": {"neel_temperature_K": null}, "ground_state": {"method": "r²SCAN+U+rVV10", "program": "dft", "energy_above_hull_meV_per_atom": 0, "magnetic_order": "antiferromagnetic"}, "notes_on_the_results": {"notes": ["Without a U, this fit gave KCuF₃ five times its measured temperature, so with spins on Cu none of the figures below is given as a value.", "They are fitted to E = −Σ J e·e over pairs of unit vectors, so a positive J favours parallel spins. There are 6 couplings, out to 9.0 Å, which take in those of longer bonds. The fit has no separate term for 2 bonds within that reach. The fit misses the energies by 0.00 meV per spin, where those energies span 1.3 meV per spin. The spins are Cu 1.0 μB, by the orders' net moments.", "The chief couplings in meV, each with the first atom's number of such neighbours and how their spins lie: Cu–Cu +0.11 (2 at 4.96 Å, parallel), −0.53 (2 at 5.40 Å, opposed), −0.01 (2 at 5.49 Å, opposed), 0.00 (2 at 8.63 Å, opposed), 0.00 (2 at 8.90 Å, parallel), 0.00 (2 at 9.02 Å, parallel).", "All of one atom's couplings add up to: Cu +1.29 meV. In such a sum each counts as positive where it favours this order. In the model, parallel spins lie 1.1 meV per spin above this order, with the structure held.", "In the model this order is stable against every small turn, so no spiral, canting or other order lies lower.", "In a classical Monte Carlo (UppASD) it orders at 1.7 K, against 5.0 K in mean field. In one direction its order has next to no stiffness, since its layers or chains are hardly coupled or since couplings cancel, and a lone layer or chain of such spins never quite orders. So the Monte Carlo's figure is only an estimate: the temperature at which the order spreads across the finite sample that was simulated, or across one of its layers. Whether and where the real crystal orders would depend on its anisotropy and on quantum fluctuations, which are left out. The Curie–Weiss temperature is −3.3 K.", "Magnons, by UppASD's linear spin-wave theory without anisotropy: their band is 3.0 meV wide, and long waves travel at 1.8 km/s in the fastest direction and 0.05 in the slowest."]}, "run_times": {"this_property": ["r²SCAN+U+rVV10 single point, 14 runs (30 atoms, spin-polarised): from 11 s to 25 s (both of those: 36 k-points) on 16 vCPUs (AMD EPYC), summing to 3.8 min.", "UppASD, classical Heisenberg Monte Carlo temperature scan with the model's ground state and spin waves (2 spins and 12 couplings per cell, supercells of some thousands of spins): 36 s on 16 vCPUs (Intel Xeon).", "Together these used 71 vCPU-minutes."]}}